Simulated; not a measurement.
{"formula": "K3AgPb2O6", "space_group": "C2/m", "property": "refractive index and optical absorption", "method": {"name": "r²SCAN by independent particles, moved to HSE06's gap, without excitons, local fields, phonons or spin–orbit coupling", "program": "dft", "known_error": "In our tests on 54 crystals with direct gaps over 1.2 eV, it missed the refractive index measured below the gap by 3% on average, while Abbe numbers were about a quarter too high, and absorption near the edge was often only half the measured."}, "notes": ["The onsets share the error of HSE06's gap. In our tests on 80 compounds of Cu or Ag, HSE06 missed the measured gap by 0.35 eV on average, and was usually too narrow.", "The remaining notes are on the crystal's structure and ground state.", "r²SCAN puts Cu's and Ag's filled d levels too high, so such a compound's gap is typically 0.8 to 1.5 eV too narrow, and can close."], "caution": "Some of these results are doubtful; see the notes after them.", "values": {"refractive_index_at_long_wavelengths": 2.07, "electronic_permittivity": 4.3, "refractive_index_at_589_nm": 2.17, "refractive_index_at_589_nm_by_polarisation": {"nearly perpendicular to the ab plane": 2.09, "along b": 2.2, "at 3° from a": 2.21}, "birefringence_at_long_wavelengths": 0.117, "birefringence_at_589_nm": 0.119, "abbe_number": null, "onset_of_direct_absorption_at_1_per_μm_eV": 1.78, "onset_above_band_gap_eV": 0.49, "onset_of_direct_absorption_at_10_per_μm_eV": 3.45, "direct_absorption_at_589_nm_per_μm": 1.4, "efficiency_of_an_ideal_solar_cell_0.5_μm_thick_by_direct_absorption_percent": 18.1}, "structure": {"cell": {"a": 5.932, "b": 10.313, "c": 6.424, "beta": 107.54}, "sites": [["K", "2a", 0, 0, 0], ["K", "4g", 0, 0.3476, 0], ["Ag", "2d", 0, 0.5, 0.5], ["Pb", "4h", 0, 0.1676, 0.5], ["O", "4i", 0.1972, 0, 0.691], ["O", "8j", 0.2453, 0.1871, 0.3]], "relaxed_in": "r²SCAN", "starting_structure": "a guess, made by putting other elements into another crystal's structure, and relaxing or resizing it with learned potentials"}, "ground_state": {"method": "r²SCAN", "program": "dft", "energy_above_hull_meV_per_atom": 5, "magnetic_order": "none"}, "notes_on_the_results": {"notes": ["Every transition is moved up by 1.00 eV, which makes the least direct gap 1.42 eV, as in HSE06. The band gap in HSE06 is 1.28 eV, and without phonons nothing is absorbed between the two.", "The transition across r²SCAN's least direct gap, at Γ, is forbidden or nearly so: its Kane energy 2|p|²/m is under 0.01 eV. The first transition at that point whose mean Kane energy is 1 eV or more lies 1.65 eV higher.", "Direct absorption that is under 1 per μm, but can still matter in a thick piece, begins at the least direct gap of 1.42 eV.", "Some polarisation reaches 1 per μm at 1.63 eV, and at 2.31 eV all of them do, a spread of 0.68 eV. The first polarisation lies along b and the last at 11° from c, 90° apart.", "Up to 8 eV, the mean ε₂, smoothed by 0.1 eV, has peaks of 3.0 at 4.2 eV, 2.9 at 5.7 eV and 4.0 at 7.0 eV.", "Light of 589 nm lies above the direct gap, so the index there is the real part of a complex one, which we haven't tested and which can change fast with the wavelength. The mean index rises by 0.0487 from 656 to 486 nm, for an Abbe number of 24.0, which doesn't count, since the crystal absorbs at or near those wavelengths.", "Sunlight (AM1.5G) offers 36.2 mA/cm² above the band gap of 1.28 eV, of which a film 500 nm thick on a mirror, with no reflection at its front, absorbs 20.2 by direct transitions. With only the radiative loss of a perfect absorber with that gap, a film's efficiency would be 18.1%. That is as uncertain as the absorption near the edge.", "The shift exceeds the gap that it corrects, so the strength of the absorption near the edge is uncertain. If p, d or f levels of Pb form a band edge, spin–orbit coupling mixes them, which can brighten a weak or forbidden transition, though not one that parity forbids, and can shrink the spread between polarisations."]}, "run_times": {"this_property": ["HSE06 single point with band energies (12 atoms, 100 k-points, bands at 5 k-points): 33 s on 16 vCPUs (Intel Xeon).", "r²SCAN single point with independent-particle optics (12 atoms, 180 k-points, 95 bands, k·p interpolation between the k-points): 2.1 min on 4 vCPUs (Intel Xeon).", "r²SCAN single point with independent-particle optics (12 atoms, 180 k-points, 1 k-point for the optics, 15 empty bands): 32 s on 4 vCPUs (Intel Xeon).", "Together these used 19 vCPU-minutes."]}}